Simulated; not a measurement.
{"formula": "C4H8I2N4Zn", "space_group": "P2_1/c", "property": "orbital make-up of the electronic states", "method": {"name": "r²SCAN+rVV10, with Löwdin's projections of the states", "program": "our DFT code", "known_error": "In our tests on 61 crystals, our DFT code and VASP agreed within 0.05 eV on a centre and 1 point on a share nine times in ten, but another choice of orbitals often changes a share by 10 to 60% of itself, and typically moves a centre by 0.1 eV, or by 0.3 for an early metal's d and 0.7 for a metal's p."}, "notes": ["Our DFT code projects the states on free atoms' orbitals, made orthogonal by Löwdin's method, and our own script averages over energy, so counts and shares are approximate.", "A shell's centre is the mean energy of the middle 80% of its filled states, over all its element's atoms, and its marks are the means around their 10% and 90% points. Its count includes its share of the bonds, so a formally empty shell has one too.", "In our tests against measurement (in arXiv:1505.05245 and arXiv:2007.11150), r²SCAN put the d states of Zn and Cd 1.6 to 3.2 eV too high.", "Energies are from the valence-band top, and states are counted down to −12 eV, or −17 for Zn 3d. A shell may have gaps between its marks, so its centre is a mean and needn't be a level. Weight in a distant band can pull a mark far out, and the centre too.", "The shares of the highest filled and the lowest empty state are means over any states that are degenerate with them. Those within 0.3 eV can differ, since a flatter band nearby can outweigh that state.", "The rest of the states lies in shells that aren't named, such as most elements' outer s, or in no orbital, as between the atoms. Most metals' empty p shells aren't projected on, so their neighbours' counts and shares take in part of that weight.", "These states are calculated without spin–orbit coupling, which would split I 5p.", "The remaining notes are on the crystal's structure and ground state.", "In a crystal of molecules, the gap in r²SCAN+rVV10 was typically 35 to 45% narrower than by G₀W₀ in our tests.", "With spin–orbit coupling a gap in r²SCAN+rVV10 is usually too narrow, so it needn't be nearer the real one than the gap without."], "caution": "Some of these results are doubtful; see the notes after them.", "structure": {"cell": {"a": 7.455, "b": 13.035, "c": 11.194, "beta": 102.79}, "sites": [["Zn", "4e", 0.0761, 0.0965, 0.3967], ["C", "4e", 0.2059, 0.5282, 0.3807], ["C", "4e", 0.2159, 0.027, 0.7678], ["C", "4e", 0.3186, 0.1299, 0.6422], ["C", "4e", 0.4359, 0.2039, 0.5958], ["N", "4e", 0.1193, 0.0105, 0.656], ["N", "4e", 0.1828, 0.0754, 0.5774], ["N", "4e", 0.3391, 0.1024, 0.7616], ["N", "4e", 0.4651, 0.1398, 0.8628], ["H", "4e", 0.0876, 0.5793, 0.3648], ["H", "4e", 0.1962, 0.0263, 0.953], ["H", "4e", 0.3314, 0.5732, 0.4118], ["H", "4e", 0.3532, 0.2339, 0.0467], ["H", "4e", 0.4065, 0.6185, 0.6458], ["H", "4e", 0.4583, 0.218, 0.8588], ["H", "4e", 0.461, 0.736, 0.8292], ["H", "4e", 0.5058, 0.1642, 0.533], ["I", "4e", 0.0681, 0.7247, 0.6322], ["I", "4e", 0.3333, 0.0733, 0.2791]], "relaxed_in": "r²SCAN+rVV10", "starting_structure": "a measured one from the Crystallography Open Database"}, "values": {"filled_shells": {"Zn 3d": {"electrons_per_atom": 10.0, "centre_eV": -5.6, "lower_mark_eV": -6.4, "upper_mark_eV": -4.3}, "C 2p": {"electrons_per_atom": 2.7, "centre_eV": -5.33, "lower_mark_eV": -8.7, "upper_mark_eV": -2.6}, "N 2p": {"electrons_per_atom": 3.5, "centre_eV": -5.55, "lower_mark_eV": -10.3, "upper_mark_eV": -1.6}, "H 1s": {"electrons_per_atom": 0.6, "centre_eV": -5.57, "lower_mark_eV": -9.6, "upper_mark_eV": -3.4}, "I 5p": {"electrons_per_atom": 5.7, "centre_eV": -0.59, "lower_mark_eV": -2.1, "upper_mark_eV": -0.1}}, "shares_within_0.3_eV_of_the_valence_band_top_percent": {"I 5p": 95, "N 2p": 2, "Zn 3d": 1, "C 2p": 1, "the rest": 1}, "shares_within_0.3_eV_of_the_conduction_band_bottom_percent": {"N 2p": 41, "C 2p": 38, "H 1s": 9, "I 5p": 1, "the rest": 9}, "shares_of_the_highest_filled_state_percent": {"I 5p": 95, "N 2p": 2, "Zn 3d": 1, "the rest": 1}, "shares_of_the_lowest_empty_state_percent": {"N 2p": 42, "C 2p": 36, "H 1s": 9, "I 5p": 1, "the rest": 11}}, "ground_state": {"method": "r²SCAN+rVV10", "program": "our DFT code", "energy_above_hull_meV_per_atom": 192, "magnetic_order": "none"}, "notes_on_the_results": {"notes": ["What a shell has below the lowest energy that is counted, as in the 2s bands of N, O and F, is left out, so its count can be short. That limit may run through a band here, so the marks and centres of N 2p may depend on it.", "The remaining notes are on the crystal's structure and ground state.", "Its volume ends 5% smaller than in the measured structure from which it began. The calculation leaves out thermal and zero-point expansion.", "The ground state's band edges weren't searched for again with spin–orbit coupling, so its gap with that may be too wide."]}, "run_times": {"this_property": ["Our DFT code, r²SCAN+rVV10 single point with density of states (76 atoms, 36 k-points, 200-point k-mesh for the density of states): 6.4 min on 16 vCPUs (Intel Xeon)."]}}